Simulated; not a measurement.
{"material": "amorphous Ge₃₁Sb₃₁Se₃₈", "nominal_atomic_percent": {"Ge": 31.0, "Sb": 31.0, "Se": 38.0}, "how_its_cells_were_made": "A learned potential (a NEP) cooled 6 melts of about 100 atoms (starting temperature 1200 K) at 0.7 K/ps, under 0.3 GPa, and another, PET-MAD, annealed them. VASP, in r²SCAN+rVV10 without spin, then relaxed each glass's atoms and volume at 0 K. The melts were cooled under a load, which was chosen to bring six trial glasses near their measured densities. So fast a quench leaves more disorder than a real glass has, and the composition may really crystallise or unmix.", "cell": "Number 2 of 6. One cell's values scatter about the glass's.", "atoms_in_the_cell": {"Ge": 32, "Sb": 32, "Se": 39}, "structure": {"method": "A learned potential's quench, last relaxed in r²SCAN+rVV10 by our DFT code.", "cubic_cell_side_angstrom": 14.359, "positions_angstrom": {"Ge": [[2.78, 2.86, 4.24], [3.99, 14.3, 2.25], [9.9, 12.11, 9.77], [7.51, 13.62, 2.2], [9.89, 1.65, 3.36], [4.77, 10.36, 5.12], [6.59, 4.83, 12.42], [9.45, 1.45, 9.89], [12.39, 6.38, 7.01], [0.6, 10.85, 6.45], [7.51, 10.94, 7.35], [4.17, 10.06, 7.59], [13.24, 7.07, 12.74], [7.43, 11.57, 12.77], [1.42, 4.13, 5.92], [1.19, 9.23, 2.93], [3.96, 1.4, 0.16], [11.93, 13.38, 10.36], [4.74, 3.64, 0.78], [0.42, 14.16, 0.16], [3.17, 3.89, 11.38], [6.26, 9.15, 11.45], [0.95, 13.92, 3.95], [5.83, 5.87, 8.75], [5.14, 7.84, 7.32], [0.95, 10.21, 13.86], [1.51, 7.31, 8.27], [4.34, 2.68, 8.2], [1.74, 6.61, 5.95], [4.11, 0.8, 4.64], [10.19, 4.11, 3.46], [10.02, 3.18, 6.76]], "Sb": [[6.5, 1.32, 5.74], [14.05, 7.59, 4.44], [9.02, 6.12, 2.15], [11.66, 8.77, 9.64], [13.95, 4.58, 0.66], [0.91, 0.76, 6.75], [1.65, 3.1, 8.4], [10.66, 12.62, 1.16], [8.47, 13.86, 14.11], [5.85, 11.02, 9.43], [12.14, 0.59, 2.14], [6.37, 6.87, 2.83], [10.25, 8.49, 3.14], [12.11, 2.37, 12.09], [5.44, 0.64, 12.43], [3.14, 12.01, 11.13], [3.54, 8.82, 11.44], [13.53, 2.84, 5.03], [4.85, 12.34, 13.45], [2.25, 11.23, 4.4], [13.37, 12.95, 7.15], [1.77, 9.94, 8.69], [7.18, 1.79, 3.01], [3.36, 6.32, 9.95], [3.13, 0.54, 10.74], [9.07, 6.6, 13.69], [3.25, 13.52, 6.63], [7.43, 9.39, 3.79], [10.24, 9.15, 0.28], [6.48, 7.9, 0.03], [3.49, 9.36, 14.3], [5.07, 0.15, 8.59]], "Se": [[11.75, 3.2, 0.18], [9.82, 11.61, 7.44], [2.49, 7.65, 1.64], [3.92, 4.5, 2.86], [9.62, 10.1, 10.95], [11.98, 14.09, 12.62], [11.67, 1.04, 9.1], [10.33, 7.35, 7.97], [9.07, 4.88, 5.43], [3.97, 7.12, 5.26], [9.26, 12.44, 3.37], [13.05, 9.57, 5.76], [1.98, 13.04, 1.73], [12.99, 13.16, 3.88], [4.22, 5.28, 13.38], [7.09, 3.71, 0.4], [8.21, 13.77, 10.22], [12.47, 4.83, 3.5], [13.97, 10.38, 1.44], [5.47, 3.37, 10.39], [1.71, 1.77, 13.81], [7.08, 6.99, 10.6], [0.81, 2.09, 2.94], [6.48, 12.26, 5.66], [8.33, 2.93, 8.42], [7.46, 8.61, 6.39], [13.8, 6.52, 9.09], [11.29, 6.86, 11.42], [12.13, 3.89, 7.59], [13.95, 12.4, 9.65], [12.71, 6.93, 0.7], [5.45, 12.38, 2.3], [5.42, 3.67, 6.3], [9.57, 2.72, 11.9], [0.89, 12.33, 12.67], [10.23, 1.08, 5.66], [0.21, 5.11, 12.48], [7.76, 10.2, 0.53], [14.14, 9.13, 12.02]]}}, "density": {"method": "The volume that VASP's r²SCAN+rVV10 gave after the learned potential's quench.", "known_error": "It was about 4% under the measured density in 32 chalcogenide glasses and films.", "g_per_cm3": 5.22}, "thermal_conductivity": {"method": "Calculated by the harmonic theory of Allen and Feldman, in r²SCAN+rVV10 without spin, by our plane-wave PAW DFT code. That relaxed the cell's atoms again at its volume, to 0.003 eV/Å, and found its force constants by perturbation theory, at 300 eV and Γ. They were interpolated to 4×4×4 wavevectors. The long-ranged forces of the Born charges are left out in this cell, where the filled and empty levels at that k-point, which may be a defect's, lie within 0.5 eV, and the levels there are smeared by 0.05 eV. A mode's diffusivity sums its couplings to the others by the heat flux, and we gave that sum's delta function a Gaussian's standard deviation of 0.38 meV, which is four spacings of the lower half of the modes. The modes have Bose–Einstein statistics, and the structure is frozen at every temperature. Anharmonicity, the long free paths of sound waves, any electrons' heat and a film's interfaces are left out.", "known_error": "It usually reads low, and it failed its check on changes. For about 35 chalcogenide glasses and films at room temperature, it gave a median of about 0.75 of the measured value, and 0.6 to 1.15 for eight in ten. Most bulk selenides read about 0.7, as did Ge₂Sb₂Te₅, the best-measured film, while one laboratory's films and two Te-rich glasses mostly read high. It followed the changes among bulk Ge–Ga–Se glasses, but among like tellurides it did worse than assuming none. Other temperatures are unchecked, and many such glasses soften or crystallise below 600 K.", "at_300_k_w_per_m_k": 0.161, "along_x_y_and_z_at_300_k_w_per_m_k": [0.128, 0.176, 0.178], "by_temperature_w_per_m_k": {"100 K": 0.148, "150 K": 0.155, "200 K": 0.158, "250 K": 0.16, "300 K": 0.161, "400 K": 0.162, "500 K": 0.162, "600 K": 0.162}}, "run_times": ["r²SCAN+rVV10 relaxation, perturbation theory and Allen–Feldman sums in our DFT code (103 atoms): 1,012 s on 16 vCPUs (AMD EPYC)."]}